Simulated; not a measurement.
{"formula": "KFeF3", "space_group": "Cmmm", "property": "band gap and magnetic moments under pressure", "method": {"name": "r²SCAN+U (U = 2.5 eV on Fe), from cells of slightly less and more volume with the shape and atoms relaxed, at 0 K", "program": "dft", "known_error": "In our tests of r²SCAN on nine mostly stiff crystals without moments, the gap's dE/d ln V was on average 1.0 eV from the measured one and its dE/dP 7 meV per GPa, though a soft crystal's error per GPa can be many times that, and those tests say nothing of a magnet's slopes."}, "notes": ["The remaining notes are on the crystal's structure and ground state.", "In our tests on five chlorides and bromides, the gap in r²SCAN with a U was up to 1.5 eV too narrow. We have tested no fluoride, whose gap may be several eV too narrow.", "r²SCAN+U can choose the wrong magnetic order, or give one to a crystal that really has none.", "With a U, an order of the d orbitals can distort a crystal far more than it really does."], "values": {"gap_slope_with_pressure_meV_per_GPa": 16.1, "gap_slope_with_log_volume_eV": -1.25, "least_direct_gap_slope_with_log_volume_eV": -1.19, "log_moment_slope_with_log_volume": 0.07, "hydrostatic_bulk_modulus_GPa": 77.6}, "structure": {"cell": {"a": 5.673, "b": 5.9, "c": 4.172}, "sites": [["K", "2a", 0, 0, 0], ["Fe", "2c", 0.5, 0, 0.5], ["F", "2b", 0.5, 0, 0], ["F", "4f", 0.25, 0.25, 0.5]], "relaxed_in": "r²SCAN+U (U = 2.5 eV on Fe)", "starting_structure": "a measured one from the Crystallography Open Database"}, "ground_state": {"method": "r²SCAN+U", "program": "dft", "energy_above_hull_meV_per_atom": 0, "band_gap_eV": 3.23, "magnetic_order": "antiferromagnetic"}, "notes_on_the_results": {"notes": ["With 2% less and more volume (steps of 0.02 in ln V), and the shape and atoms relaxed, in the same magnetic order, the pressure changes by +1.62 and −1.48 GPa, which is a bulk modulus of 77.6 GPa. Each 1% of volume changes a by 0.34%, b by 0.29% and c by 0.37%.", "The r²SCAN+U gap changes by +25 meV when squeezed and by −25 meV when stretched, so dE/d ln V is −1.25 eV and dE/dP is 16.1 meV per GPa.", "The least direct gap changes by +24 meV when squeezed and by −24 meV when stretched, so its dE/d ln V is −1.19 eV and its dE/dP is 15.3 meV per GPa.", "The integral of the spin density's size, which is 0.77 μB per atom, changes by −0.14% when squeezed and by +0.13% when stretched, so d ln m/d ln V is 0.07.", "The remaining notes are on the crystal's structure and ground state.", "The crystal's relaxation began in space group Pm-3m with 5 atoms in the primitive cell, and didn't keep that symmetry."]}, "run_times": {"this_property": ["r²SCAN+U relaxation in a fixed cell, 6 runs (10 atoms, 300 k-points, spin-polarised, 1 step): 7 to 18 s each on 16 vCPUs (AMD EPYC), summing to 69 s.", "r²SCAN+U single point with band energies, 3 runs (10 atoms, 300 k-points, bands at 55 k-points, spin-polarised): 10 to 14 s each on 16 vCPUs (AMD EPYC), summing to 36 s.", "Together these used 28 vCPU-minutes."]}}